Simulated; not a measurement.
{"formula": "LaPdF6", "space_group": "Fm-3m", "property": "relaxed structure and formation energy", "method": {"name": "r²SCAN", "program": "dft", "known_error": "On oxides and halides in our tests, it missed measured formation enthalpies by 0.07 eV per atom and volumes by 1% on average. Its competing phases and elements may have used any of our builds. Put on one zero, their energies agreed within 0.13 meV per atom in nine of ten, but about one magnetic run in fifty ended in another state."}, "notes": ["A learned potential took the relaxation's first steps, and DFT finished it. No distortion of lower symmetry was looked for, except any that an order of spins or orbitals brings, so the crystal may be unstable against one.", "The hull is built from a list of measured and predicted phases of these elements, in the same method. Most of those were relaxed by a learned potential and then loosely by DFT, which in a few left the potential's cell as it was.", "In our tests the cohesive energies of 22 transition metals missed by 0.4 eV per atom on average, and a compound carries its elements' errors in proportion.", "The formation energy is relative to double hcp La, fcc Pd (ferromagnetic in r²SCAN, unlike the real metal; the moments lower that metal by about 10 meV per Pd atom) and F₂ molecules.", "Our list of phases has no other structure of this formula, so none was compared.", "Its gap is called direct or indirect in the zone of the magnetic cell, which is twice as large as the crystal's primitive cell and folds its bands.", "r²SCAN can choose the wrong magnetic order, or give one to a crystal that really has none."], "caution": "Some of these results are doubtful; see the notes after them.", "structure": {"cell": {"a": 8.683}, "sites": [["La", "4a", 0, 0, 0], ["Pd", "4b", 0.5, 0.5, 0.5], ["F", "24e", 0.2674, 0, 0]], "relaxed_in": "r²SCAN", "before_relaxation": {"source": "a calculated one from the Alexandria database", "space_group": "Fm-3m", "cell": {"a": 8.724}, "sites": [["La", "4a", 0, 0, 0], ["Pd", "4b", 0.5, 0.5, 0.5], ["F", "24e", 0.2653, 0, 0]]}}, "values": {"formation_energy_eV_per_atom": -2.847, "energy_above_hull_meV_per_atom": 149, "cohesive_energy_eV_per_atom": 4.51, "band_gap_eV": 0.43, "gap_is_direct": false, "least_direct_gap_eV": 0.68, "density_g_per_cm3": 3.65, "volume_Å3_per_atom": 20.45, "magnetic_order": "antiferromagnetic", "kind_of_order_is_decided_in_this_method": false, "net_moment_μB_per_formula_unit": 0.0, "dimensions_of_bonding": 3, "is_polar": false, "nearest_neighbours_Å": {"Pd–F": 2.02, "La–F": 2.32}, "neighbours": {"La": "6 F at 2.32 Å [LaF₆ octahedron]", "Pd": "6 F at 2.02 Å [PdF₆ octahedron]", "F": "1 Pd at 2.02 Å and 1 La at 2.32 Å"}, "lowest_mixture_of_other_formulas": [{"formula": "LaF3", "space_group": "P-3c1", "share_of_atoms": 0.5, "formation_energy_eV_per_atom": -4.508, "structure_is_from": "the Materials Project"}, {"formula": "PdF3", "space_group": "R-3", "share_of_atoms": 0.5, "formation_energy_eV_per_atom": -1.483, "structure_is_from": "our own calculations"}], "energy_above_that_mixture_meV_per_atom": 149}, "notes_on_the_results": {"notes": ["Through its 6 F, La shares corners with 6 Pd. Through its 6 F, Pd shares corners with 6 La.", "The magnetic order is undecided, since the lowest states are too close to rank with confidence.", "A distortion to a lower symmetry strains the crystal by up to 1.1% and shifts atoms by up to 0.08 Å, which is averaged out in the structure that is given. Before that averaging, Pd has 6 F (2 at 1.92 and 4 at 2.07 Å).", "Without a U, the gap in r²SCAN of a compound with moments on an open d shell can be several times too narrow."]}, "run_times": {"relaxation_and_ground_state": ["The learned potential PET-MAD, first guess at the structure, which DFT may not use (8 atoms): 14 s on 4 vCPUs (AMD EPYC).", "r²SCAN single point, 17 runs: from 6 s (8 atoms, 6×6×6 k-mesh, light settings) to 17 s (16 atoms, 64 k-points, spin-polarised, light settings) on 4 vCPUs (Intel Xeon), summing to 3.0 min.", "r²SCAN single point, 2 runs (spin-polarised): 8 s (32 atoms, 64 k-points, light settings) and 11 s (16 atoms, 108 k-points) on 16 vCPUs.", "r²SCAN relaxation (8 atoms, 6×6×6 k-mesh, spin-polarised, 5 steps): 17 s on 4 vCPUs (Intel Xeon).", "r²SCAN relaxation (8 atoms, 6×6×6 k-mesh, spin-polarised, 11 steps): 12 s on 16 vCPUs (AMD EPYC).", "r²SCAN single point with band energies, 3 runs (16 atoms, 108 k-points, spin-polarised): from 8 s (bands at 37 k-points) to 19 s (bands at 100 k-points) on 16 vCPUs, summing to 45 s.", "Together these used 34 vCPU-minutes."]}}